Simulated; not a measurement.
{"material": "amorphous Ta₂Ti₂O₉ on GaN", "family": "amorphous insulators on GaN and silicon carbide", "design": {"channel": "GaN", "host": "Ta", "guest": "Ti", "share": 0.5, "nitrogen": 0}, "what": "one periodic stack of amorphous Ta₂Ti₂O₉ and GaN(0001), with two interfaces", "formula": "Ga120Ta16Ti16H18N120O81", "method": "Quenched from the melt with the learned potential PET-MAD, and partly relaxed in r²SCAN with the channel's inner planes held. The barriers use this stack's line-up, HSE06 edges for the channel, and dielectric-dependent PBE0 edges for the vibrating glass. The channel is two mirrored halves, whose backs are capped with hydrogen and face each other across a gap.", "check_against_measurements": {"summary": "Barriers for holes were compared with 18 photoemission values from three groups, mostly of simple oxides on GaN. A change of insulator within one group's values was 0.63 eV off, against 1.03 eV for predicting no change, but among the metal oxides alone it was hardly better than predicting no change. Barriers for electrons failed the same check (1.6 eV off, no better than no change), and oxynitrides, the interface's own dipole and the other properties are unchecked.", "properties": {"barrier for holes": {"bar": "missed, with an error in a change of 0.63 eV, where 0.5 was allowed and predicting no change gives 1.03", "least_change_taken_as_resolved": "0.65 eV"}}, "failed": {"barrier for electrons": "an error in a change of 1.63 eV, against a bar of 0.50 and 1.60 for predicting no change"}}, "caveats": ["The hybrid's gaps of these glasses can miss those of real films by about 2 eV either way. Silica's is 9.9 eV against a measured 8.9 (Afanas'ev and Stesmans, 2000), and MgO's barriers on GaN are 2.3 eV for holes and 0.1 for electrons, against a measured 1.2 and 2.8 (Supardan and colleagues, 2019)."], "caution": "Some of these results are doubtful; see the notes after them.", "against_photoemission": "This very pair wasn't compared. In the check's Ta₂O₅ on GaN, the insulator's conduction edge over the channel's valence edge is 0.78 eV above one group's measured value, and the barrier for holes is 0.44 eV above one group's measured value. In the check's TiO₂ on GaN, the insulator's conduction edge over the channel's valence edge is 0.53 eV above one group's measured value, and the barrier for holes is 0.34 eV above one group's measured value. This design may miss by another amount.", "quench_ps": 13.8, "barriers_ev": {"electrons": 1.152, "holes": 0.844}, "r2scan_gap_at_one_k_point_ev": 2.39, "largest_force_left_ev_angstrom": 0.089, "structure_from_learned_potential": {"lattice_angstrom": [[9.567, 5.524, 0.0], [-9.567, 5.524, 0.0], [0.0, 0.0, 45.662]], "sites_fractional": [["Ga", 0.9997, 0.5003, 0.6125], ["Ga", 0.1653, 0.8322, 0.6158], ["Ga", 0.9941, 0.9972, 0.6131], ["Ga", 0.1591, 0.3299, 0.6126], ["Ga", 0.3347, 0.6649, 0.6146], ["Ga", 0.3287, 0.1644, 0.6151], ["Ga", 0.491, 0.4896, 0.6137], ["Ga", 0.6636, 0.8272, 0.615], ["Ga", 0.4997, 0.0029, 0.6143], ["Ga", 0.6647, 0.3346, 0.6152], ["Ga", 0.8331, 0.6651, 0.6129], ["Ga", 0.8276, 0.1661, 0.6142], ["N", 0.1692, 0.6678, 0.6009], ["N", 0.3299, 0.999, 0.6012], ["N", 0.1614, 0.1637, 0.6002], ["N", 0.3275, 0.4953, 0.5996], ["N", 0.5004, 0.8349, 0.6011], ["N", 0.4964, 0.3277, 0.6002], ["N", 0.6612, 0.6587, 0.6002], ["N", 0.8259, 0.9979, 0.6004], ["N", 0.6648, 0.1697, 0.5998], ["N", 0.8317, 0.4983, 0.5999], ["N", 0.0, 0.8323, 0.6], ["N", 0.9955, 0.3309, 0.5993], ["Ga", 0.1678, 0.6676, 0.5579], ["Ga", 0.3328, 1.0, 0.5582], ["Ga", 0.1664, 0.1663, 0.5575], ["Ga", 0.3326, 0.4996, 0.5572], ["Ga", 0.5007, 0.8341, 0.5581], ["Ga", 0.5, 0.3325, 0.5577], ["Ga", 0.6659, 0.6657, 0.5576], ["Ga", 0.8321, 0.9999, 0.5577], ["Ga", 0.6666, 0.1674, 0.5576], ["Ga", 0.8326, 0.4992, 0.5573], ["Ga", 0.0006, 0.8331, 0.5575], ["Ga", 0.9993, 0.3326, 0.5571], ["N", 0.0, 0.5, 0.5436], ["N", 0.1667, 0.8333, 0.5436], ["N", 0.0, 0.0, 0.5436], ["N", 0.1667, 0.3333, 0.5436], ["N", 0.3333, 0.6667, 0.5436], ["N", 0.3333, 0.1667, 0.5436], ["N", 0.5, 0.5, 0.5436], ["N", 0.6667, 0.8333, 0.5436], ["N", 0.5, 0.0, 0.5436], ["N", 0.6667, 0.3333, 0.5436], ["N", 0.8333, 0.6667, 0.5436], ["N", 0.8333, 0.1667, 0.5436], ["Ga", 0.0, 0.5, 0.5007], ["Ga", 0.1667, 0.8333, 0.5007], ["Ga", 0.0, 0.0, 0.5007], ["Ga", 0.1667, 0.3333, 0.5007], ["Ga", 0.3333, 0.6667, 0.5007], ["Ga", 0.3333, 0.1667, 0.5007], ["Ga", 0.5, 0.5, 0.5007], ["Ga", 0.6667, 0.8333, 0.5007], ["Ga", 0.5, 0.0, 0.5007], ["Ga", 0.6667, 0.3333, 0.5007], ["Ga", 0.8333, 0.6667, 0.5007], ["Ga", 0.8333, 0.1667, 0.5007], ["N", 0.1667, 0.6667, 0.4867], ["N", 0.3333, 1.0, 0.4867], ["N", 0.1667, 0.1667, 0.4867], ["N", 0.3333, 0.5, 0.4867], ["N", 0.5, 0.8333, 0.4867], ["N", 0.5, 0.3333, 0.4867], ["N", 0.6667, 0.6667, 0.4867], ["N", 0.8333, 1.0, 0.4867], ["N", 0.6667, 0.1667, 0.4867], ["N", 0.8333, 0.5, 0.4867], ["N", 0.0, 0.8333, 0.4867], ["N", 1.0, 0.3333, 0.4867], ["Ga", 0.1667, 0.6667, 0.4438], ["Ga", 0.3333, 1.0, 0.4438], ["Ga", 0.1667, 0.1667, 0.4438], ["Ga", 0.3333, 0.5, 0.4438], ["Ga", 0.5, 0.8333, 0.4438], ["Ga", 0.5, 0.3333, 0.4438], ["Ga", 0.6667, 0.6667, 0.4438], ["Ga", 0.8333, 1.0, 0.4438], ["Ga", 0.6667, 0.1667, 0.4438], ["Ga", 0.8333, 0.5, 0.4438], ["Ga", 0.0, 0.8333, 0.4438], ["Ga", 1.0, 0.3333, 0.4438], ["N", 0.0, 0.5, 0.4298], ["N", 0.1667, 0.8333, 0.4298], ["N", 0.0, 0.0, 0.4298], ["N", 0.1667, 0.3333, 0.4298], ["N", 0.3333, 0.6667, 0.4298], ["N", 0.3333, 0.1667, 0.4298], ["N", 0.5, 0.5, 0.4298], ["N", 0.6667, 0.8333, 0.4298], ["N", 0.5, 0.0, 0.4298], ["N", 0.6667, 0.3333, 0.4298], ["N", 0.8333, 0.6667, 0.4298], ["N", 0.8333, 0.1667, 0.4298], ["Ga", 0.0, 0.5, 0.3869], ["Ga", 0.1667, 0.8333, 0.3869], ["Ga", 0.0, 0.0, 0.3869], ["Ga", 0.1667, 0.3333, 0.3869], ["Ga", 0.3333, 0.6667, 0.3869], ["Ga", 0.3333, 0.1667, 0.3869], ["Ga", 0.5, 0.5, 0.3869], ["Ga", 0.6667, 0.8333, 0.3869], ["Ga", 0.5, 0.0, 0.3869], ["Ga", 0.6667, 0.3333, 0.3869], ["Ga", 0.8333, 0.6667, 0.3869], ["Ga", 0.8333, 0.1667, 0.3869], ["N", 0.1667, 0.6667, 0.3729], ["N", 0.3333, 1.0, 0.3729], ["N", 0.1667, 0.1667, 0.3729], ["N", 0.3333, 0.5, 0.3729], ["N", 0.5, 0.8333, 0.3729], ["N", 0.5, 0.3333, 0.3729], ["N", 0.6667, 0.6667, 0.3729], ["N", 0.8333, 1.0, 0.3729], ["N", 0.6667, 0.1667, 0.3729], ["N", 0.8333, 0.5, 0.3729], ["N", 0.0, 0.8333, 0.3729], ["N", 1.0, 0.3333, 0.3729], ["H", 0.3333, 1.0, 0.3506], ["H", 0.1667, 0.1667, 0.3506], ["H", 0.3333, 0.5, 0.3506], ["H", 0.5, 0.8333, 0.3506], ["H", 0.6667, 0.6667, 0.3506], ["H", 0.6667, 0.1667, 0.3506], ["H", 0.8333, 0.5, 0.3506], ["H", 0.0, 0.8333, 0.3506], ["H", 1.0, 0.3333, 0.3506], ["Ga", 0.9979, 0.4997, 0.0005], ["Ga", 0.1654, 0.8296, 0.0018], ["Ga", 0.9961, 0.9995, 0.0017], ["Ga", 0.1642, 0.3345, 0.0023], ["Ga", 0.3304, 0.6652, 0.9977], ["Ga", 0.328, 0.1617, 0.9994], ["Ga", 0.5003, 0.5044, 0.0009], ["Ga", 0.6603, 0.8338, 0.0016], ["Ga", 0.4925, 0.997, 0.9994], ["Ga", 0.6621, 0.338, 0.9977], ["Ga", 0.8374, 0.6695, 0.0014], ["Ga", 0.8282, 0.1661, 0.0015], ["N", 0.1651, 0.6625, 0.0144], ["N", 0.3295, 0.9983, 0.015], ["N", 0.1644, 0.1669, 0.0138], ["N", 0.3333, 0.5024, 0.0141], ["N", 0.491, 0.8313, 0.0148], ["N", 0.4938, 0.332, 0.0131], ["N", 0.6704, 0.6712, 0.0147], ["N", 0.8291, 0.0004, 0.0147], ["N", 0.6592, 0.1682, 0.0125], ["N", 0.8309, 0.4983, 0.014], ["N", 0.0013, 0.8352, 0.0149], ["N", 0.9948, 0.3326, 0.0147], ["Ga", 0.1674, 0.6659, 0.0569], ["Ga", 0.3333, 0.9999, 0.0571], ["Ga", 0.1671, 0.1667, 0.0568], ["Ga", 0.334, 0.5015, 0.0568], ["Ga", 0.4978, 0.8327, 0.0569], ["Ga", 0.4994, 0.3328, 0.0562], ["Ga", 0.6675, 0.6675, 0.0572], ["Ga", 0.8326, 0.9999, 0.0573], ["Ga", 0.6647, 0.1669, 0.0561], ["Ga", 0.833, 0.4992, 0.0567], ["Ga", 0.0004, 0.8334, 0.0574], ["Ga", 0.9992, 0.3335, 0.0572], ["N", 0.0, 0.5, 0.0709], ["N", 0.1667, 0.8333, 0.0709], ["N", 0.0, 0.0, 0.0709], ["N", 0.1667, 0.3333, 0.0709], ["N", 0.3333, 0.6667, 0.0709], ["N", 0.3333, 0.1667, 0.0709], ["N", 0.5, 0.5, 0.0709], ["N", 0.6667, 0.8333, 0.0709], ["N", 0.5, 0.0, 0.0709], ["N", 0.6667, 0.3333, 0.0709], ["N", 0.8333, 0.6667, 0.0709], ["N", 0.8333, 0.1667, 0.0709], ["Ga", 0.0, 0.5, 0.1138], ["Ga", 0.1667, 0.8333, 0.1138], ["Ga", 0.0, 0.0, 0.1138], ["Ga", 0.1667, 0.3333, 0.1138], ["Ga", 0.3333, 0.6667, 0.1138], ["Ga", 0.3333, 0.1667, 0.1138], ["Ga", 0.5, 0.5, 0.1138], ["Ga", 0.6667, 0.8333, 0.1138], ["Ga", 0.5, 0.0, 0.1138], ["Ga", 0.6667, 0.3333, 0.1138], ["Ga", 0.8333, 0.6667, 0.1138], ["Ga", 0.8333, 0.1667, 0.1138], ["N", 0.1667, 0.6667, 0.1278], ["N", 0.3333, 1.0, 0.1278], ["N", 0.1667, 0.1667, 0.1278], ["N", 0.3333, 0.5, 0.1278], ["N", 0.5, 0.8333, 0.1278], ["N", 0.5, 0.3333, 0.1278], ["N", 0.6667, 0.6667, 0.1278], ["N", 0.8333, 1.0, 0.1278], ["N", 0.6667, 0.1667, 0.1278], ["N", 0.8333, 0.5, 0.1278], ["N", 0.0, 0.8333, 0.1278], ["N", 1.0, 0.3333, 0.1278], ["Ga", 0.1667, 0.6667, 0.1706], ["Ga", 0.3333, 1.0, 0.1706], ["Ga", 0.1667, 0.1667, 0.1706], ["Ga", 0.3333, 0.5, 0.1706], ["Ga", 0.5, 0.8333, 0.1706], ["Ga", 0.5, 0.3333, 0.1706], ["Ga", 0.6667, 0.6667, 0.1706], ["Ga", 0.8333, 1.0, 0.1706], ["Ga", 0.6667, 0.1667, 0.1706], ["Ga", 0.8333, 0.5, 0.1706], ["Ga", 0.0, 0.8333, 0.1706], ["Ga", 1.0, 0.3333, 0.1706], ["N", 0.0, 0.5, 0.1847], ["N", 0.1667, 0.8333, 0.1847], ["N", 0.0, 0.0, 0.1847], ["N", 0.1667, 0.3333, 0.1847], ["N", 0.3333, 0.6667, 0.1847], ["N", 0.3333, 0.1667, 0.1847], ["N", 0.5, 0.5, 0.1847], ["N", 0.6667, 0.8333, 0.1847], ["N", 0.5, 0.0, 0.1847], ["N", 0.6667, 0.3333, 0.1847], ["N", 0.8333, 0.6667, 0.1847], ["N", 0.8333, 0.1667, 0.1847], ["Ga", 0.0, 0.5, 0.2275], ["Ga", 0.1667, 0.8333, 0.2275], ["Ga", 0.0, 0.0, 0.2275], ["Ga", 0.1667, 0.3333, 0.2275], ["Ga", 0.3333, 0.6667, 0.2275], ["Ga", 0.3333, 0.1667, 0.2275], ["Ga", 0.5, 0.5, 0.2275], ["Ga", 0.6667, 0.8333, 0.2275], ["Ga", 0.5, 0.0, 0.2275], ["Ga", 0.6667, 0.3333, 0.2275], ["Ga", 0.8333, 0.6667, 0.2275], ["Ga", 0.8333, 0.1667, 0.2275], ["N", 0.1667, 0.6667, 0.2415], ["N", 0.3333, 1.0, 0.2415], ["N", 0.1667, 0.1667, 0.2415], ["N", 0.3333, 0.5, 0.2415], ["N", 0.5, 0.8333, 0.2415], ["N", 0.5, 0.3333, 0.2415], ["N", 0.6667, 0.6667, 0.2415], ["N", 0.8333, 1.0, 0.2415], ["N", 0.6667, 0.1667, 0.2415], ["N", 0.8333, 0.5, 0.2415], ["N", 0.0, 0.8333, 0.2415], ["N", 1.0, 0.3333, 0.2415], ["H", 0.3333, 1.0, 0.2639], ["H", 0.1667, 0.1667, 0.2639], ["H", 0.3333, 0.5, 0.2639], ["H", 0.5, 0.8333, 0.2639], ["H", 0.6667, 0.6667, 0.2639], ["H", 0.6667, 0.1667, 0.2639], ["H", 0.8333, 0.5, 0.2639], ["H", 0.0, 0.8333, 0.2639], ["H", 1.0, 0.3333, 0.2639], ["O", 0.3196, 0.6553, 0.956], ["Ti", 0.7365, 0.389, 0.8832], ["Ti", 0.9682, 0.202, 0.7832], ["O", 0.5412, 0.5518, 0.9621], ["O", 0.717, 0.2547, 0.908], ["O", 0.9501, 0.611, 0.704], ["Ta", 0.937, 0.9171, 0.9245], ["O", 0.6724, 0.5993, 0.6929], ["O", 0.949, 0.9677, 0.6518], ["O", 0.1619, 0.1686, 0.7064], ["O", 0.6534, 0.9816, 0.9137], ["O", 0.7721, 0.4587, 0.7488], ["O", 0.0781, 0.8668, 0.9204], ["Ta", 0.6269, 0.1767, 0.682], ["O", 0.8512, 0.2898, 0.7642], ["O", 0.0884, 0.7925, 0.8688], ["O", 0.1724, 0.83, 0.6559], ["O", 0.5279, 0.7264, 0.9094], ["Ta", 0.6745, 0.5448, 0.9388], ["O", 0.164, 0.8056, 0.9613], ["O", 0.0238, 0.3442, 0.8103], ["Ti", 0.0032, 0.0205, 0.7263], ["O", 0.8564, 0.6678, 0.6535], ["Ta", 0.2877, 0.9647, 0.9357], ["O", 0.8165, 0.1728, 0.9614], ["O", 0.1209, 0.1769, 0.7924], ["O", 0.7011, 0.9881, 0.8592], ["O", 0.8172, 0.9258, 0.7076], ["O", 0.3035, 0.1828, 0.6544], ["Ti", 0.9395, 0.7814, 0.8513], ["O", 0.8108, 0.3545, 0.6967], ["O", 0.5077, 0.8685, 0.8065], ["Ta", 0.8221, 0.1722, 0.9221], ["O", 0.5978, 0.4111, 0.8034], ["O", 0.0155, 0.5215, 0.9589], ["O", 0.3166, 0.0819, 0.8996], ["O", 0.5587, 0.6454, 0.8009], ["O", 0.3405, 0.6482, 0.8692], ["O", 0.0842, 0.5519, 0.751], ["Ta", 0.666, 0.0226, 0.8211], ["O", 0.131, 0.3158, 0.6548], ["O", 0.9625, 0.1393, 0.7453], ["Ta", 0.2637, 0.2971, 0.6777], ["O", 0.2291, 0.6837, 0.7026], ["O", 0.7747, 0.6066, 0.8461], ["O", 0.6593, 0.389, 0.9588], ["O", 0.0035, 0.8669, 0.6995], ["O", 0.271, 0.1061, 0.8329], ["O", 0.9091, 0.0616, 0.9094], ["Ti", 0.6982, 0.8578, 0.8859], ["O", 0.5218, 0.0466, 0.6532], ["Ti", 0.0033, 0.6508, 0.9347], ["Ti", 0.9645, 0.3487, 0.6742], ["Ti", 0.5035, 0.7478, 0.7768], ["O", 0.0417, 0.954, 0.7586], ["O", 0.1397, 0.6315, 0.8387], ["O", 0.5242, 0.7614, 0.7056], ["O", 0.8815, 0.872, 0.8763], ["O", 0.7604, 0.7635, 0.924], ["O", 0.3469, 0.857, 0.9108], ["O", 0.0551, 0.3895, 0.7101], ["O", 0.8709, 0.3997, 0.8616], ["O", 0.3561, 0.6196, 0.7563], ["Ta", 0.5002, 0.628, 0.6771], ["O", 0.6117, 0.7072, 0.8607], ["O", 0.4923, 0.925, 0.7467], ["O", 0.3422, 0.474, 0.7011], ["Ti", 0.643, 0.9169, 0.7246], ["Ta", 0.1296, 0.7865, 0.695], ["Ti", 0.4142, 0.0348, 0.7437], ["Ta", 0.5962, 0.5447, 0.8276], ["Ti", 0.9153, 0.4315, 0.7355], ["O", 0.3852, 0.6608, 0.6527], ["O", 0.9969, 0.3364, 0.9155], ["Ta", 0.1484, 0.0235, 0.7943], ["O", 0.1558, 0.3625, 0.9632], ["O", 0.8633, 0.6661, 0.9606], ["Ta", 0.3865, 0.1056, 0.8617], ["O", 0.5614, 0.2717, 0.8636], ["O", 0.667, 0.8413, 0.7586], ["O", 0.3775, 0.9324, 0.8556], ["O", 0.6891, 0.0796, 0.7054], ["O", 0.6164, 0.8494, 0.9637], ["O", 0.8712, 0.4831, 0.8045], ["O", 0.296, 0.0159, 0.7761], ["Ti", 0.9854, 0.4662, 0.828], ["O", 0.5673, 0.4913, 0.9034], ["O", 0.9731, 0.9835, 0.9621], ["Ti", 0.2204, 0.5564, 0.7271], ["Ti", 0.8472, 0.8327, 0.6763], ["O", 0.8378, 0.5489, 0.911], ["Ta", 0.7038, 0.3374, 0.7817], ["Ti", 0.7825, 0.5283, 0.6819], ["O", 0.4521, 0.973, 0.9586], ["Ti", 0.5021, 0.8448, 0.9366], ["O", 0.4917, 0.1561, 0.7078], ["O", 0.254, 0.9264, 0.7195], ["O", 0.6691, 0.1877, 0.8146], ["O", 0.2866, 0.4576, 0.9095], ["O", 0.8266, 0.1964, 0.6542], ["O", 0.5502, 0.1968, 0.7628], ["Ta", 0.1639, 0.4822, 0.9346], ["O", 0.667, 0.3562, 0.6563], ["O", 0.3056, 0.109, 0.9603], ["O", 0.0092, 0.8754, 0.8173], ["O", 0.4334, 0.4478, 0.8507], ["Ta", 0.4426, 0.56, 0.8845], ["O", 0.8231, 0.0502, 0.8012], ["O", 0.0097, 0.4962, 0.6526], ["Ta", 0.2385, 0.7437, 0.8718], ["O", 0.4496, 0.4549, 0.6537], ["O", 0.6663, 0.7765, 0.6543], ["O", 0.1242, 0.6245, 0.9082]]}, "structure_after_r2scan": {"lattice_angstrom": [[9.567, 5.524, 0.0], [-9.567, 5.524, 0.0], [0.0, 0.0, 45.662]], "sites_fractional": [["Ga", 0.0036, 0.5019, 0.6126], ["Ga", 0.1689, 0.8336, 0.6157], ["Ga", 0.9977, 0.9986, 0.6132], ["Ga", 0.1628, 0.331, 0.6129], ["Ga", 0.3389, 0.6666, 0.6149], ["Ga", 0.3322, 0.1661, 0.615], ["Ga", 0.4951, 0.4917, 0.6136], ["Ga", 0.6676, 0.8289, 0.6151], ["Ga", 0.5035, 0.0046, 0.6145], ["Ga", 0.6687, 0.3366, 0.6152], ["Ga", 0.8367, 0.6667, 0.6132], ["Ga", 0.8316, 0.1683, 0.6141], ["N", 0.1731, 0.6694, 0.6009], ["N", 0.3337, 0.0006, 0.6012], ["N", 0.1647, 0.1652, 0.6001], ["N", 0.3309, 0.4966, 0.5999], ["N", 0.5041, 0.8365, 0.6012], ["N", 0.5003, 0.3295, 0.6003], ["N", 0.665, 0.6606, 0.6004], ["N", 0.8294, 0.9994, 0.6006], ["N", 0.6685, 0.1716, 0.5998], ["N", 0.8357, 0.5002, 0.6], ["N", 0.0033, 0.8337, 0.6001], ["N", 0.9995, 0.3327, 0.5994], ["Ga", 0.1682, 0.6677, 0.5579], ["Ga", 0.3333, 0.0002, 0.5582], ["Ga", 0.1666, 0.1665, 0.5575], ["Ga", 0.3329, 0.4997, 0.5574], ["Ga", 0.501, 0.8342, 0.5582], ["Ga", 0.5003, 0.3326, 0.5577], ["Ga", 0.6664, 0.6658, 0.5577], ["Ga", 0.8322, 1.0, 0.5578], ["Ga", 0.667, 0.1677, 0.5576], ["Ga", 0.833, 0.4995, 0.5575], ["Ga", 0.001, 0.8334, 0.5576], ["Ga", 0.9998, 0.3329, 0.5571], ["N", 0.0, 0.5, 0.5436], ["N", 0.1667, 0.8333, 0.5436], ["N", 0.0, 0.0, 0.5436], ["N", 0.1667, 0.3333, 0.5436], ["N", 0.3333, 0.6667, 0.5436], ["N", 0.3333, 0.1667, 0.5436], ["N", 0.5, 0.5, 0.5436], ["N", 0.6667, 0.8333, 0.5436], ["N", 0.5, 0.0, 0.5436], ["N", 0.6667, 0.3333, 0.5436], ["N", 0.8333, 0.6667, 0.5436], ["N", 0.8333, 0.1667, 0.5436], ["Ga", 0.0, 0.5, 0.5007], ["Ga", 0.1667, 0.8333, 0.5007], ["Ga", 0.0, 0.0, 0.5007], ["Ga", 0.1667, 0.3333, 0.5007], ["Ga", 0.3333, 0.6667, 0.5007], ["Ga", 0.3333, 0.1667, 0.5007], ["Ga", 0.5, 0.5, 0.5007], ["Ga", 0.6667, 0.8333, 0.5007], ["Ga", 0.5, 0.0, 0.5007], ["Ga", 0.6667, 0.3333, 0.5007], ["Ga", 0.8333, 0.6667, 0.5007], ["Ga", 0.8333, 0.1667, 0.5007], ["N", 0.1667, 0.6667, 0.4867], ["N", 0.3333, 1.0, 0.4867], ["N", 0.1667, 0.1667, 0.4867], ["N", 0.3333, 0.5, 0.4867], ["N", 0.5, 0.8333, 0.4867], ["N", 0.5, 0.3333, 0.4867], ["N", 0.6667, 0.6667, 0.4867], ["N", 0.8333, 1.0, 0.4867], ["N", 0.6667, 0.1667, 0.4867], ["N", 0.8333, 0.5, 0.4867], ["N", 0.0, 0.8333, 0.4867], ["N", 1.0, 0.3333, 0.4867], ["Ga", 0.1667, 0.6667, 0.4438], ["Ga", 0.3333, 1.0, 0.4438], ["Ga", 0.1667, 0.1667, 0.4438], ["Ga", 0.3333, 0.5, 0.4438], ["Ga", 0.5, 0.8333, 0.4438], ["Ga", 0.5, 0.3333, 0.4438], ["Ga", 0.6667, 0.6667, 0.4438], ["Ga", 0.8333, 1.0, 0.4438], ["Ga", 0.6667, 0.1667, 0.4438], ["Ga", 0.8333, 0.5, 0.4438], ["Ga", 0.0, 0.8333, 0.4438], ["Ga", 1.0, 0.3333, 0.4438], ["N", 0.0, 0.5, 0.4298], ["N", 0.1667, 0.8333, 0.4298], ["N", 0.0, 0.0, 0.4298], ["N", 0.1667, 0.3333, 0.4298], ["N", 0.3333, 0.6667, 0.4298], ["N", 0.3333, 0.1667, 0.4298], ["N", 0.5, 0.5, 0.4298], ["N", 0.6667, 0.8333, 0.4298], ["N", 0.5, 0.0, 0.4298], ["N", 0.6667, 0.3333, 0.4298], ["N", 0.8333, 0.6667, 0.4298], ["N", 0.8333, 0.1667, 0.4298], ["Ga", 0.0, 0.5, 0.3869], ["Ga", 0.1667, 0.8333, 0.3869], ["Ga", 0.0, 0.0, 0.3869], ["Ga", 0.1667, 0.3333, 0.3869], ["Ga", 0.3333, 0.6667, 0.3869], ["Ga", 0.3333, 0.1667, 0.3869], ["Ga", 0.5, 0.5, 0.3869], ["Ga", 0.6667, 0.8333, 0.3869], ["Ga", 0.5, 0.0, 0.3869], ["Ga", 0.6667, 0.3333, 0.3869], ["Ga", 0.8333, 0.6667, 0.3869], ["Ga", 0.8333, 0.1667, 0.3869], ["N", 0.1667, 0.6667, 0.3729], ["N", 0.3333, 1.0, 0.3729], ["N", 0.1667, 0.1667, 0.3729], ["N", 0.3333, 0.5, 0.3729], ["N", 0.5, 0.8333, 0.3729], ["N", 0.5, 0.3333, 0.3729], ["N", 0.6667, 0.6667, 0.3729], ["N", 0.8333, 1.0, 0.3729], ["N", 0.6667, 0.1667, 0.3729], ["N", 0.8333, 0.5, 0.3729], ["N", 0.0, 0.8333, 0.3729], ["N", 1.0, 0.3333, 0.3729], ["H", 0.3333, 1.0, 0.3506], ["H", 0.1667, 0.1667, 0.3506], ["H", 0.3333, 0.5, 0.3506], ["H", 0.5, 0.8333, 0.3506], ["H", 0.6667, 0.6667, 0.3506], ["H", 0.6667, 0.1667, 0.3506], ["H", 0.8333, 0.5, 0.3506], ["H", 0.0, 0.8333, 0.3506], ["H", 1.0, 0.3333, 0.3506], ["Ga", 0.0004, 0.4999, 0.0002], ["Ga", 0.1678, 0.83, 0.0014], ["Ga", 0.9982, 0.0001, 0.0013], ["Ga", 0.1671, 0.3349, 0.0022], ["Ga", 0.3329, 0.6654, 0.9976], ["Ga", 0.3304, 0.1622, 0.9992], ["Ga", 0.5035, 0.5052, 0.0006], ["Ga", 0.6629, 0.8343, 0.0015], ["Ga", 0.4948, 0.9972, 0.9993], ["Ga", 0.665, 0.338, 0.9976], ["Ga", 0.8401, 0.67, 0.001], ["Ga", 0.8303, 0.1667, 0.0011], ["N", 0.1674, 0.6631, 0.0143], ["N", 0.3316, 0.9985, 0.0148], ["N", 0.1666, 0.1669, 0.0137], ["N", 0.3365, 0.5032, 0.0141], ["N", 0.4934, 0.8318, 0.0147], ["N", 0.4965, 0.3325, 0.0129], ["N", 0.6733, 0.672, 0.0146], ["N", 0.8316, 0.0013, 0.0145], ["N", 0.6615, 0.1683, 0.0124], ["N", 0.8335, 0.4989, 0.0139], ["N", 0.0039, 0.8359, 0.0146], ["N", 0.9973, 0.333, 0.0145], ["Ga", 0.1675, 0.666, 0.0567], ["Ga", 0.3335, 0.9998, 0.0569], ["Ga", 0.1673, 0.1667, 0.0568], ["Ga", 0.3345, 0.5018, 0.0567], ["Ga", 0.498, 0.8328, 0.0568], ["Ga", 0.4995, 0.333, 0.0561], ["Ga", 0.6679, 0.6677, 0.057], ["Ga", 0.8329, 0.0001, 0.0571], ["Ga", 0.6651, 0.167, 0.056], ["Ga", 0.8332, 0.4993, 0.0566], ["Ga", 0.0006, 0.8335, 0.0572], ["Ga", 0.9994, 0.3336, 0.0571], ["N", 0.0, 0.5, 0.0709], ["N", 0.1667, 0.8333, 0.0709], ["N", 0.0, 0.0, 0.0709], ["N", 0.1667, 0.3333, 0.0709], ["N", 0.3333, 0.6667, 0.0709], ["N", 0.3333, 0.1667, 0.0709], ["N", 0.5, 0.5, 0.0709], ["N", 0.6667, 0.8333, 0.0709], ["N", 0.5, 0.0, 0.0709], ["N", 0.6667, 0.3333, 0.0709], ["N", 0.8333, 0.6667, 0.0709], ["N", 0.8333, 0.1667, 0.0709], ["Ga", 0.0, 0.5, 0.1138], ["Ga", 0.1667, 0.8333, 0.1138], ["Ga", 0.0, 0.0, 0.1138], ["Ga", 0.1667, 0.3333, 0.1138], ["Ga", 0.3333, 0.6667, 0.1138], ["Ga", 0.3333, 0.1667, 0.1138], ["Ga", 0.5, 0.5, 0.1138], ["Ga", 0.6667, 0.8333, 0.1138], ["Ga", 0.5, 0.0, 0.1138], ["Ga", 0.6667, 0.3333, 0.1138], ["Ga", 0.8333, 0.6667, 0.1138], ["Ga", 0.8333, 0.1667, 0.1138], ["N", 0.1667, 0.6667, 0.1278], ["N", 0.3333, 1.0, 0.1278], ["N", 0.1667, 0.1667, 0.1278], ["N", 0.3333, 0.5, 0.1278], ["N", 0.5, 0.8333, 0.1278], ["N", 0.5, 0.3333, 0.1278], ["N", 0.6667, 0.6667, 0.1278], ["N", 0.8333, 1.0, 0.1278], ["N", 0.6667, 0.1667, 0.1278], ["N", 0.8333, 0.5, 0.1278], ["N", 0.0, 0.8333, 0.1278], ["N", 1.0, 0.3333, 0.1278], ["Ga", 0.1667, 0.6667, 0.1706], ["Ga", 0.3333, 1.0, 0.1706], ["Ga", 0.1667, 0.1667, 0.1706], ["Ga", 0.3333, 0.5, 0.1706], ["Ga", 0.5, 0.8333, 0.1706], ["Ga", 0.5, 0.3333, 0.1706], ["Ga", 0.6667, 0.6667, 0.1706], ["Ga", 0.8333, 1.0, 0.1706], ["Ga", 0.6667, 0.1667, 0.1706], ["Ga", 0.8333, 0.5, 0.1706], ["Ga", 0.0, 0.8333, 0.1706], ["Ga", 1.0, 0.3333, 0.1706], ["N", 0.0, 0.5, 0.1847], ["N", 0.1667, 0.8333, 0.1847], ["N", 0.0, 0.0, 0.1847], ["N", 0.1667, 0.3333, 0.1847], ["N", 0.3333, 0.6667, 0.1847], ["N", 0.3333, 0.1667, 0.1847], ["N", 0.5, 0.5, 0.1847], ["N", 0.6667, 0.8333, 0.1847], ["N", 0.5, 0.0, 0.1847], ["N", 0.6667, 0.3333, 0.1847], ["N", 0.8333, 0.6667, 0.1847], ["N", 0.8333, 0.1667, 0.1847], ["Ga", 0.0, 0.5, 0.2275], ["Ga", 0.1667, 0.8333, 0.2275], ["Ga", 0.0, 0.0, 0.2275], ["Ga", 0.1667, 0.3333, 0.2275], ["Ga", 0.3333, 0.6667, 0.2275], ["Ga", 0.3333, 0.1667, 0.2275], ["Ga", 0.5, 0.5, 0.2275], ["Ga", 0.6667, 0.8333, 0.2275], ["Ga", 0.5, 0.0, 0.2275], ["Ga", 0.6667, 0.3333, 0.2275], ["Ga", 0.8333, 0.6667, 0.2275], ["Ga", 0.8333, 0.1667, 0.2275], ["N", 0.1667, 0.6667, 0.2415], ["N", 0.3333, 1.0, 0.2415], ["N", 0.1667, 0.1667, 0.2415], ["N", 0.3333, 0.5, 0.2415], ["N", 0.5, 0.8333, 0.2415], ["N", 0.5, 0.3333, 0.2415], ["N", 0.6667, 0.6667, 0.2415], ["N", 0.8333, 1.0, 0.2415], ["N", 0.6667, 0.1667, 0.2415], ["N", 0.8333, 0.5, 0.2415], ["N", 0.0, 0.8333, 0.2415], ["N", 1.0, 0.3333, 0.2415], ["H", 0.3333, 1.0, 0.2639], ["H", 0.1667, 0.1667, 0.2639], ["H", 0.3333, 0.5, 0.2639], ["H", 0.5, 0.8333, 0.2639], ["H", 0.6667, 0.6667, 0.2639], ["H", 0.6667, 0.1667, 0.2639], ["H", 0.8333, 0.5, 0.2639], ["H", 0.0, 0.8333, 0.2639], ["H", 1.0, 0.3333, 0.2639], ["O", 0.3263, 0.6546, 0.9561], ["Ti", 0.7575, 0.398, 0.8812], ["Ti", 0.9848, 0.2044, 0.7836], ["O", 0.551, 0.5502, 0.9621], ["O", 0.728, 0.2589, 0.9065], ["O", 0.963, 0.6163, 0.7039], ["Ta", 0.9447, 0.9168, 0.924], ["O", 0.6832, 0.6036, 0.693], ["O", 0.9589, 0.9735, 0.6521], ["O", 0.1711, 0.1713, 0.7063], ["O", 0.6552, 0.9826, 0.9136], ["O", 0.7892, 0.4628, 0.7495], ["O", 0.0898, 0.8723, 0.9201], ["Ta", 0.6412, 0.1815, 0.6814], ["O", 0.8626, 0.2898, 0.7641], ["O", 0.099, 0.7896, 0.8697], ["O", 0.1815, 0.8323, 0.6558], ["O", 0.5365, 0.7287, 0.9092], ["Ta", 0.6835, 0.5425, 0.9387], ["O", 0.1704, 0.8058, 0.961], ["O", 0.0464, 0.3524, 0.8093], ["Ti", 0.0134, 0.0226, 0.7265], ["O", 0.8647, 0.6719, 0.6536], ["Ta", 0.2953, 0.9682, 0.9353], ["O", 0.8187, 0.1733, 0.961], ["O", 0.1344, 0.1756, 0.7933], ["O", 0.7116, 0.9869, 0.8592], ["O", 0.8288, 0.9301, 0.7082], ["O", 0.3097, 0.1863, 0.6541], ["Ti", 0.951, 0.7776, 0.8522], ["O", 0.824, 0.3596, 0.697], ["O", 0.5231, 0.8646, 0.8055], ["Ta", 0.826, 0.1724, 0.9215], ["O", 0.614, 0.4098, 0.8047], ["O", 0.0233, 0.5206, 0.9589], ["O", 0.3334, 0.0863, 0.8992], ["O", 0.5931, 0.6481, 0.8017], ["O", 0.3522, 0.6501, 0.869], ["O", 0.0986, 0.5527, 0.752], ["Ta", 0.6785, 0.0205, 0.8209], ["O", 0.1396, 0.3199, 0.6551], ["O", 0.9794, 0.1467, 0.7457], ["Ta", 0.273, 0.301, 0.6779], ["O", 0.2412, 0.6904, 0.7038], ["O", 0.7888, 0.5947, 0.8495], ["O", 0.667, 0.3856, 0.9584], ["O", 0.0119, 0.8689, 0.6995], ["O", 0.2826, 0.1036, 0.8334], ["O", 0.9043, 0.053, 0.9082], ["Ti", 0.7078, 0.8601, 0.8868], ["O", 0.5317, 0.0494, 0.6532], ["Ti", 0.0155, 0.651, 0.9346], ["Ti", 0.9754, 0.3543, 0.6744], ["Ti", 0.5244, 0.7385, 0.7784], ["O", 0.0497, 0.9539, 0.7589], ["O", 0.1573, 0.6401, 0.838], ["O", 0.5346, 0.7651, 0.7059], ["O", 0.8945, 0.87, 0.8765], ["O", 0.7684, 0.7629, 0.9239], ["O", 0.3538, 0.8571, 0.9108], ["O", 0.0698, 0.3978, 0.71], ["O", 0.8937, 0.4011, 0.8615], ["O", 0.3745, 0.6223, 0.7569], ["Ta", 0.5097, 0.6324, 0.6771], ["O", 0.6266, 0.705, 0.8616], ["O", 0.5057, 0.9405, 0.7443], ["O", 0.3534, 0.4788, 0.7012], ["Ti", 0.6503, 0.9231, 0.7247], ["Ta", 0.1411, 0.7923, 0.695], ["Ti", 0.4257, 0.0459, 0.7427], ["Ta", 0.6129, 0.54, 0.8298], ["Ti", 0.9294, 0.432, 0.736], ["O", 0.3936, 0.664, 0.6529], ["O", 0.0058, 0.3322, 0.9159], ["Ta", 0.1578, 0.02, 0.7947], ["O", 0.1652, 0.3614, 0.963], ["O", 0.8705, 0.6655, 0.9605], ["Ta", 0.4041, 0.1113, 0.8613], ["O", 0.5786, 0.2807, 0.8624], ["O", 0.6783, 0.8477, 0.7585], ["O", 0.3948, 0.9367, 0.8558], ["O", 0.7073, 0.086, 0.7043], ["O", 0.6226, 0.8489, 0.9636], ["O", 0.8874, 0.485, 0.8049], ["O", 0.3067, 0.0192, 0.7761], ["Ti", 0.006, 0.4719, 0.8276], ["O", 0.5751, 0.4927, 0.9036], ["O", 0.9794, 0.985, 0.9615], ["Ti", 0.2353, 0.5624, 0.7278], ["Ti", 0.8567, 0.8381, 0.6765], ["O", 0.8486, 0.5495, 0.9109], ["Ta", 0.7182, 0.3389, 0.782], ["Ti", 0.7943, 0.5333, 0.6822], ["O", 0.4566, 0.9725, 0.9587], ["Ti", 0.5068, 0.844, 0.9367], ["O", 0.5088, 0.1672, 0.7073], ["O", 0.2647, 0.9363, 0.7188], ["O", 0.6804, 0.185, 0.8141], ["O", 0.2962, 0.4582, 0.9094], ["O", 0.8358, 0.2034, 0.6539], ["O", 0.5617, 0.2052, 0.7628], ["Ta", 0.1725, 0.4805, 0.9343], ["O", 0.6802, 0.3607, 0.6563], ["O", 0.3109, 0.1103, 0.9601], ["O", 0.0195, 0.8694, 0.8178], ["O", 0.4424, 0.448, 0.8506], ["Ta", 0.4538, 0.5601, 0.8846], ["O", 0.8382, 0.0519, 0.8016], ["O", 0.0196, 0.5012, 0.6528], ["Ta", 0.2548, 0.7486, 0.8718], ["O", 0.4597, 0.4594, 0.6538], ["O", 0.676, 0.781, 0.6544], ["O", 0.1345, 0.6224, 0.9084]]}, "definitions": "The barrier for holes is the channel's valence edge less the insulator's, and that for electrons is the insulator's conduction edge less the channel's. By our own rule, the glass's valence edge passes over one filled level for every 20 anions, which in oxides usually puts it 0.2 to 0.7 eV under the highest, and with nitrogen can put it further. Its conduction edge passes over up to as many empty levels that are spread over fewer than ten atoms.", "notes_on_the_results": {"known_limit": "Against 12 measured cases on GaN and SiC, ten of this method's conduction edges were within about 0.8 eV, as often high as low. MgO's was about 3 eV too low, and that of an oxide of Al and Ti 1.5 eV too high. So a change in the barrier for electrons between insulators was no better than predicting none. "}, "run_times": ["r²SCAN and HSE06 on the channel's crystal (4 atoms): 11 s on 16 vCPUs (Intel Xeon).", "melt, quench and vibrations of the glass with PET-MAD, 6 runs (104 atoms): 1,567 to 2,513 s each on 4 vCPUs (AMD EPYC).", "r²SCAN relaxation of the glass in the DFT code, 6 runs (104 atoms): 155 to 322 s each on 16 vCPUs (AMD EPYC, Intel Xeon).", "levels of the glass in the DFT code, once with HSE06 and twice with dielectric-dependent PBE0, 6 runs (104 atoms): 269 to 443 s each on 16 vCPUs (AMD EPYC, Intel Xeon).", "melt and quench of the insulator on the channel with PET-MAD, 10 runs (281 atoms): 1,079 to 3,515 s each on 16 vCPUs (AMD EPYC).", "r²SCAN relaxation of the stack in the DFT code, 10 runs (371 atoms): 347 to 838 s each on 16 vCPUs (AMD EPYC, Intel Xeon)."]}